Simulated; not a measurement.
{"material": "amorphous SiO₂/largely crystalline HfO₂ with an oxide layer of 75% Ca and 25% Ti", "family": "dipole layers between amorphous silica and largely crystalline hafnia", "design": {"dopant": "Ti", "codopant": "Ca", "share": 75}, "added_cations_1e14_per_cm2": {"Ca": 5.44, "Ti": 1.81}, "method": "Learned potentials made this structure. NEP89 quenched the two films, and PET-MAD relaxed them, and then, with every mass set to 25 u, melted the middle of the stack at 5000 K, held it at 3200 K for 4.5 ps, cooled it to 1400 K in 9 ps and then to 100 K, and relaxed it. r²SCAN at 500 eV (PAW, Γ point, dipole correction) then relaxed it for up to 12 steps, towards 0.12 eV/Å. Atoms tagged 0 stayed where the potentials put them, and those tagged 2 moved as one body. The undoped stacks' and crystalline oxides' values were calculated beforehand in the DFT code, with the same PAW files. A threshold shift is the vacuum step of a blank, which is the same stack with a layer of HfO₂, less this stack's.", "check_against_measurements": "This method missed its check: for six elements, differences between mean shifts were 0.32 V off, where 0.25 was allowed and predicting no change gives 0.44. That supports a large change's direction, and not its size. The other quantities are unchecked. No measured shift was compared for Ca. Measured with Ti alone, in other stacks: about +0.25 V for 1 nm of its oxide (Maeng et al., Applied Physics Letters 96, 082905, 2010).", "limits": "There is no silicon channel, gate metal or fixed charge, and the layer was put at the interface by hand. The potentials have no explicit long-range electrostatics. PET-MAD's energies favour large dipoles more than r²SCAN's do, so it probably exaggerates differences between layers. The slab's free faces can set its gap. The melt's height is fixed by an assumed volume for each oxide, which the added thickness mostly repeats.", "note": "This is one small glass. Its step scatters from glass to glass by 0.6 to 1.2 V, depending on the layer, so only the mean of many is a prediction. A state's shares are as the DFT code divides it among the atoms, and another division would give other shares.", "zero_of_the_shifts": "The blank only adds HfO₂ to HfO₂, which should shift nothing, yet its vacuum step lies 0.26 ± 0.05 V from that of the stack with no layer, for an unknown cause. So the zero of these shifts is unsure by about that much, and those from the blank were mostly more negative than the measured ones.", "threshold_shift_of_all_cells_V": {"mean": -0.563, "standard_error": 0.072, "cells": 128, "mean_from_the_stack_with_no_layer": -0.298}, "r2SCAN": {"vacuum_step_hafnia_less_silica_eV": 0.012, "slab_gap_eV": 3.66, "highest_filled_state_shares": {"Si": 0.0, "O": 0.95, "Hf": 0.05, "Ca": 0.0, "Ti": 0.0}, "lowest_empty_state_shares": {"Si": 0.01, "O": 0.23, "Hf": 0.0, "Ca": 0.04, "Ti": 0.71}, "threshold_shift_V": -1.408, "largest_force_left_eV_per_angstrom": 0.656, "dopants": {"Ca": {"effective_coordination_number": 4.39, "oxygen_bond_angstrom": 2.298, "share_of_its_oxygens_on_Si": 0.32, "share_of_its_oxygens_on_Hf": 0.58}, "Ti": {"effective_coordination_number": 3.85, "oxygen_bond_angstrom": 1.839, "share_of_its_oxygens_on_Si": 0.44, "share_of_its_oxygens_on_Hf": 0.33}}, "Si_O_Si_bridges": 45, "oxygens_on_one_Si": 6, "O_O_bonds": 0}, "structure_from_the_learned_potentials": {"cell_angstrom": [10.5, 10.5, 29.0], "elements": "Si O O Si O O O O O O O O O O Si O O O O Si O Si O Si O O O Si O O Si O Si Si O O O O O Si O O Si Si Si Si Si O O O O O O Si Si O O O Si Si Si Si O O O O O O Si Si O O O O Hf O O Hf Hf O O Hf O O O O O Hf Hf O O Hf Hf O O Hf O O O O O Hf O O O Hf Hf Hf O O Hf O O O Hf O O O O O O O O Hf O Hf Hf Hf Hf O O O O O O O O Hf Hf Hf Hf O O O Ca O Ca Ca Ti O Ti Ca O Ca O O O O O O O Ca", "tags": "100111110011010010000000101011011001100100010100000110010011110011111001221221222221111112221121211121212221121212221122112211212111221212221111111111111111111111", "positions_angstrom": [[5.599, 5.262, 10.054], [6.033, 1.217, 6.483], [3.886, 8.082, 8.799], [3.128, 3.476, 11.063], [0.992, 1.496, 12.351], [0.59, 6.7, 12.032], [10.279, 0.395, 10.101], [7.09, 4.939, 10.598], [4.447, 2.524, 8.21], [1.002, 2.716, 5.446], [3.329, 2.901, 12.568], [7.629, 2.862, 12.082], [8.086, 0.843, 8.169], [1.531, 7.856, 9.942], [3.244, 1.565, 8.739], [6.092, 9.52, 8.015], [1.88, 4.501, 11.177], [9.304, 9.105, 8.218], [6.905, 5.936, 6.212], [1.547, 9.244, 6.05], [5.449, 5.414, 8.462], [9.769, 4.477, 8.679], [0.288, 3.91, 7.579], [2.596, 6.413, 6.173], [8.072, 9.668, 10.386], [10.462, 9.365, 5.771], [6.883, 10.333, 12.555], [6.982, 0.121, 7.185], [5.084, 5.962, 13.314], [4.55, 4.143, 10.669], [2.14, 1.703, 6.061], [9.619, 4.566, 11.885], [4.55, 7.007, 12.224], [4.805, 9.402, 8.986], [7.857, 9.764, 6.117], [8.989, 3.418, 9.642], [3.017, 7.465, 12.161], [8.753, 5.523, 7.989], [1.642, 5.239, 5.575], [1.967, 2.406, 13.358], [5.622, 3.816, 6.31], [9.032, 7.354, 6.154], [8.516, 5.862, 6.425], [8.162, 9.515, 12.0], [4.952, 2.414, 6.659], [0.278, 0.209, 11.675], [9.152, 8.893, 6.582], [4.192, 6.049, 6.154], [2.104, 0.169, 5.509], [2.278, 7.878, 5.468], [9.487, 4.816, 5.564], [2.8, 2.171, 10.158], [1.232, 9.397, 11.954], [5.515, 5.344, 6.826], [2.284, 7.912, 8.55], [5.123, 9.686, 10.578], [2.138, 6.531, 7.728], [2.01, 1.713, 7.697], [8.967, 10.34, 9.214], [1.6, 7.884, 11.535], [0.435, 5.275, 11.22], [8.288, 3.869, 11.081], [3.814, 0.082, 8.577], [1.738, 9.137, 7.654], [0.099, 5.467, 9.669], [9.47, 10.317, 12.569], [5.105, 6.642, 10.746], [4.405, 0.27, 13.036], [5.382, 9.865, 12.18], [0.465, 4.179, 5.988], [3.65, 2.209, 5.712], [5.393, 8.31, 12.757], [7.237, 10.11, 23.487], [1.989, 3.099, 23.505], [7.506, 8.314, 19.406], [1.989, 10.103, 23.493], [4.433, 6.596, 23.554], [2.218, 8.341, 19.388], [5.862, 3.099, 22.013], [9.677, 3.102, 23.551], [7.237, 3.106, 23.481], [0.616, 10.104, 22.021], [9.678, 6.606, 23.545], [0.905, 4.84, 18.026], [8.888, 1.324, 17.873], [8.61, 10.042, 19.608], [3.417, 6.56, 19.687], [4.876, 3.092, 18.22], [7.516, 4.858, 19.385], [1.989, 6.606, 23.503], [4.433, 3.094, 23.549], [0.619, 3.105, 22.03], [2.272, 4.85, 19.456], [6.066, 3.094, 19.861], [10.002, 4.853, 21.735], [4.776, 10.118, 18.137], [2.025, 8.351, 21.541], [0.859, 10.094, 19.863], [6.067, 10.095, 19.84], [0.907, 1.241, 17.839], [7.274, 8.353, 21.536], [10.089, 6.568, 18.06], [10.0, 8.355, 21.729], [0.868, 6.612, 19.846], [2.028, 4.856, 21.548], [8.532, 8.354, 23.118], [3.281, 1.346, 23.126], [7.511, 1.33, 19.412], [3.575, 4.887, 17.664], [7.275, 4.861, 21.532], [2.228, 1.354, 19.366], [4.432, 10.096, 23.551], [8.569, 3.101, 19.669], [9.678, 10.104, 23.544], [8.528, 1.354, 23.115], [7.272, 1.354, 21.529], [0.86, 8.338, 17.908], [6.089, 6.632, 19.865], [10.001, 1.357, 21.731], [4.745, 1.347, 21.73], [3.657, 8.286, 17.854], [8.629, 6.598, 19.615], [4.751, 4.85, 21.738], [3.281, 8.346, 23.127], [5.019, 10.243, 15.975], [4.828, 6.615, 18.269], [8.529, 4.853, 23.118], [10.071, 10.022, 18.144], [5.863, 10.1, 22.019], [0.872, 3.048, 19.848], [3.416, 3.129, 19.618], [8.821, 8.296, 17.756], [2.025, 1.358, 21.541], [4.749, 8.347, 21.736], [6.149, 1.353, 17.915], [7.238, 6.605, 23.497], [3.344, 10.122, 19.579], [0.619, 6.604, 22.026], [5.868, 6.6, 22.024], [3.284, 4.847, 23.131], [10.022, 3.106, 18.171], [6.151, 8.387, 17.869], [9.751, 10.004, 16.022], [7.42, 7.907, 15.076], [9.746, 8.106, 14.939], [8.876, 4.842, 17.861], [1.714, 4.732, 16.004], [5.931, 3.751, 13.274], [4.328, 0.946, 14.819], [3.64, 1.432, 17.767], [6.956, 7.01, 13.662], [0.441, 1.272, 15.631], [5.206, 2.425, 14.956], [9.561, 4.528, 14.518], [8.192, 7.983, 12.514], [6.063, 4.868, 17.933], [2.456, 1.435, 14.586], [1.179, 3.659, 13.936], [10.472, 6.284, 15.915], [10.303, 3.243, 16.176], [7.596, 5.393, 13.888], [7.342, 9.767, 16.291]]}, "structure_after_r2SCAN": {"cell_angstrom": [10.5, 10.5, 29.0], "elements": "Si O O Si O O O O O O O O O O Si O O O O Si O Si O Si O O O Si O O Si O Si Si O O O O O Si O O Si Si Si Si Si O O O O O O Si Si O O O Si Si Si Si O O O O O O Si Si O O O O Hf O O Hf Hf O O Hf O O O O O Hf Hf O O Hf Hf O O Hf O O O O O Hf O O O Hf Hf Hf O O Hf O O O Hf O O O O O O O O Hf O Hf Hf Hf Hf O O O O O O O O Hf Hf Hf Hf O O O Ca O Ca Ca Ti O Ti Ca O Ca O O O O O O O Ca", "tags": "100111110011010010000000101011011001100100010100000110010011110011111001221221222221111112221121211121212221121212221122112211212111221212221111111111111111111111", "positions_angstrom": [[5.582, 5.228, 10.05], [6.033, 1.217, 6.483], [3.886, 8.082, 8.799], [3.167, 3.456, 11.032], [1.022, 1.358, 12.162], [0.514, 6.593, 12.022], [10.245, 0.342, 10.022], [7.09, 4.99, 10.58], [4.447, 2.524, 8.21], [1.002, 2.716, 5.446], [3.344, 2.859, 12.528], [7.534, 2.864, 12.058], [8.086, 0.843, 8.169], [1.512, 7.82, 9.93], [3.244, 1.565, 8.739], [6.092, 9.52, 8.015], [1.961, 4.529, 11.079], [9.304, 9.105, 8.218], [6.905, 5.936, 6.212], [1.547, 9.244, 6.05], [5.449, 5.414, 8.462], [9.769, 4.477, 8.679], [0.288, 3.91, 7.579], [2.596, 6.413, 6.173], [7.991, 9.674, 10.373], [10.462, 9.365, 5.771], [6.781, 10.223, 12.639], [6.982, 0.121, 7.185], [4.929, 5.803, 13.233], [4.612, 4.035, 10.621], [2.14, 1.703, 6.061], [9.593, 4.448, 11.826], [4.398, 6.902, 12.197], [4.805, 9.402, 8.986], [7.857, 9.764, 6.117], [8.919, 3.411, 9.588], [2.893, 7.422, 12.185], [8.753, 5.523, 7.989], [1.642, 5.239, 5.575], [1.914, 2.299, 13.178], [5.622, 3.816, 6.31], [9.032, 7.354, 6.154], [8.516, 5.862, 6.425], [8.077, 9.473, 11.987], [4.952, 2.414, 6.659], [0.188, 0.125, 11.582], [9.152, 8.893, 6.582], [4.192, 6.049, 6.154], [2.104, 0.169, 5.509], [2.278, 7.878, 5.468], [9.487, 4.816, 5.564], [2.792, 2.153, 10.147], [1.045, 9.28, 11.949], [5.515, 5.344, 6.826], [2.284, 7.912, 8.55], [5.113, 9.672, 10.576], [2.138, 6.531, 7.728], [2.01, 1.713, 7.697], [8.908, 10.319, 9.207], [1.483, 7.794, 11.526], [0.442, 5.155, 11.236], [8.223, 3.85, 11.043], [3.814, 0.082, 8.577], [1.738, 9.137, 7.654], [0.103, 5.412, 9.688], [9.353, 10.385, 12.491], [4.957, 6.562, 10.718], [4.209, 0.144, 13.018], [5.26, 9.782, 12.21], [0.465, 4.179, 5.988], [3.65, 2.209, 5.712], [5.286, 8.188, 12.672], [7.0, 9.2, 22.873], [1.752, 2.189, 22.89], [7.297, 7.422, 18.797], [1.752, 9.194, 22.878], [4.195, 5.686, 22.939], [2.011, 7.471, 18.776], [5.624, 2.19, 21.399], [9.439, 2.193, 22.936], [6.999, 2.197, 22.866], [0.379, 9.195, 21.406], [9.441, 5.696, 22.93], [0.686, 3.9, 17.503], [8.591, 0.451, 17.25], [8.398, 9.164, 19.02], [3.198, 5.677, 19.101], [4.745, 2.274, 17.473], [7.294, 3.956, 18.791], [1.752, 5.696, 22.889], [4.195, 2.184, 22.934], [0.381, 2.196, 21.415], [2.096, 3.934, 18.878], [5.861, 2.23, 19.198], [9.764, 3.944, 21.121], [4.636, 9.127, 17.487], [1.788, 7.442, 20.927], [0.663, 9.209, 19.257], [5.853, 9.183, 19.222], [0.668, 0.366, 17.241], [7.036, 7.444, 20.922], [9.874, 5.661, 17.586], [9.762, 7.446, 21.115], [0.675, 5.731, 19.248], [1.791, 3.947, 20.934], [8.294, 7.445, 22.504], [3.044, 0.437, 22.512], [7.283, 0.455, 18.845], [3.378, 4.053, 17.073], [7.038, 3.952, 20.917], [2.003, 0.483, 18.734], [4.195, 9.187, 22.937], [8.378, 2.205, 19.081], [9.441, 9.195, 22.929], [8.291, 0.444, 22.5], [7.035, 0.445, 20.915], [0.664, 7.482, 17.307], [5.878, 5.696, 19.267], [9.763, 0.448, 21.116], [4.508, 0.438, 21.115], [3.42, 7.376, 17.217], [8.401, 5.692, 19.072], [4.513, 3.941, 21.124], [3.044, 7.436, 22.512], [4.914, 9.512, 15.432], [4.618, 5.734, 17.687], [8.291, 3.944, 22.504], [9.857, 9.144, 17.577], [5.625, 9.19, 21.404], [0.664, 2.119, 19.251], [3.21, 2.176, 18.864], [8.671, 7.378, 17.2], [1.788, 0.449, 20.927], [4.511, 7.438, 21.121], [5.936, 0.446, 17.334], [7.001, 5.696, 22.883], [3.147, 9.303, 18.836], [0.382, 5.695, 21.412], [5.63, 5.691, 21.409], [3.047, 3.938, 22.517], [9.8, 2.204, 17.56], [5.895, 7.436, 17.326], [9.562, 9.287, 15.495], [7.063, 7.781, 14.855], [9.367, 7.272, 14.804], [8.656, 3.947, 17.262], [1.602, 4.144, 15.57], [5.81, 3.592, 13.436], [4.054, 0.534, 14.978], [3.406, 0.593, 16.797], [6.796, 6.855, 13.47], [0.375, 0.412, 15.002], [5.099, 1.979, 15.162], [9.292, 3.862, 14.227], [8.142, 7.931, 12.444], [5.884, 4.017, 17.267], [2.325, 1.418, 14.454], [1.046, 3.578, 13.507], [10.266, 5.453, 15.535], [10.016, 2.292, 15.552], [7.513, 5.26, 13.782], [7.27, 9.989, 15.56]]}, "run_times": ["melt and quench of 2 cells with the learned potential PET-MAD, 64 runs (162 atoms): 3,599 to 6,695 s each on 4 vCPUs (AMD EPYC, Intel Xeon).", "r²SCAN relaxation, 128 runs (162 atoms): 122 to 796 s each on 16 vCPUs (AMD EPYC, Intel Xeon).", "HSE06 single point, 4 runs (162 atoms): 448 to 781 s each on 16 vCPUs (AMD EPYC, Intel Xeon)."]}